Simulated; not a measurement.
{"formula": "LiPbLaSe3", "space_group": "P2_1/m", "property": "spin–orbit splittings at the band edges", "method": {"name": "r²SCAN with spin–orbit coupling", "program": "dft", "known_error": "In our tests on 11 semiconductors with no atom heavier than tellurium, r²SCAN's split-off energies were typically 5% under the measured ones (in Carrier and Wei, arXiv:cond-mat/0403409), while its gaps are usually too narrow, and its spin splittings have had only one test against measurement (Sakano et al., arXiv:1205.3005)."}, "notes": ["The bands, and so the gap, were made self-consistent with spin–orbit coupling, with no atom moved.", "The crystal has an inversion, which with time reversal keeps every level twofold, so no band's spins are split.", "Coordinates of k are in the reciprocal axes of the conventional cell."], "caution": "The crystal's structure or ground state is in some doubt; see the notes after the results.", "values": {"r²SCAN_gap_without_the_coupling_eV": 1.9, "r²SCAN_gap_with_the_coupling_eV": 1.82, "valence_top_at": "near k = (0.52, 0, −0.27)", "conduction_bottom_at": "near k = (0.12, 0, −0.17)", "valence_spin_splitting_meV": 0, "valence_spin_splitting_coefficient_α_eV_Å": 0, "conduction_spin_splitting_meV": 0, "conduction_spin_splitting_coefficient_α_eV_Å": 0}, "structure": {"cell": {"a": 8.867, "b": 4.124, "c": 9.072, "beta": 101.27}, "sites": [["Li", "2e", 0.0924, 0.25, 0.0905], ["Pb", "2e", 0.6565, 0.25, 0.6674], ["La", "2e", 0.1696, 0.25, 0.7232], ["Se", "2e", 0.095, 0.25, 0.3721], ["Se", "2e", 0.5961, 0.25, 0.3363], ["Se", "2e", 0.8018, 0.25, 0.0187]], "relaxed_in": "r²SCAN+rVV10", "starting_structure": "a calculated one from the Alexandria database"}, "ground_state": {"method": "r²SCAN+rVV10", "program": "dft", "energy_above_hull_meV_per_atom": 60, "magnetic_order": "none"}, "notes_on_the_results": {"notes": ["Without the coupling, neither edge is a threefold level that lies clear of the other bands, so no split-off energy is given.", "The remaining notes are on the crystal's structure and ground state.", "Spin–orbit coupling narrows the gap in r²SCAN+rVV10 little, if at all. In our tests on such compounds of Pb, Bi or Po, that gap was typically 20 to 30% narrower than HSE06's, which may itself be too wide."]}, "run_times": {"this_property": ["r²SCAN single point, 2 runs (12 atoms): 16 s (36 k-points) and 53 s (120 k-points) on 4 vCPUs (Intel Xeon).", "r²SCAN single point with band energies, 2 runs (12 atoms, 36 k-points): 15 s (bands at 55 k-points) and 22 s (bands at 85 k-points) on 16 vCPUs (Intel Xeon).", "r²SCAN single point with band energies, 2 runs (12 atoms, 36 k-points): 19 s (bands at 11 k-points) and 44 s (bands at 44 k-points) on 4 vCPUs (Intel Xeon).", "r²SCAN+SOC single point with band energies (12 atoms, 36 k-points, with a search for the band edges over many further k-points): 28 s on 16 vCPUs (Intel Xeon).", "Together these used 26 vCPU-minutes."]}}